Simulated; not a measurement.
{"formula": "LaVO4", "space_group": "I4_1/amd", "property": "dielectric response", "method": {"name": "r²SCAN perturbation theory, at 0 K", "program": "dft", "known_error": "In our tests against measurements, in r²SCAN, electronic permittivities under 5, in transition metals' compounds, were typically 10% off (4 crystals), and static ones under 20 were 4% off (85, mostly measured at room temperature)."}, "notes": ["The indices and the reflectance, at normal incidence, hold well below the gap and above the vibrations, and the polarisability is by Clausius and Mossotti's relation. A single permittivity is a mean over directions, and the single index and the reflectance follow from the mean electronic permittivity. The principal indices are listed lowest first, and the birefringence is their spread.", "Tensors have x along a and y in the plane of a and b, and a Born tensor is that of the atom at its site's listed position, with a row for each direction of the field.", "The listed frequencies are harmonic, at Γ and transverse, with each degenerate set given once. Stability away from Γ wasn't calculated.", "The remaining notes are on the crystal's structure and ground state.", "In our tests on thirteen oxides of pentavalent V, the gap in r²SCAN was from 13% narrower than the measured one to 30% wider, and more often wider."], "values": {"static_permittivity": 12.0, "electronic_permittivity": 3.91, "ionic_permittivity": 8.05, "refractive_index": 1.98, "principal_refractive_indices": [1.906, 1.906, 2.113], "birefringence": 0.207, "reflectance_below_the_gap": 0.108, "electronic_polarisability_Å3_per_formula_unit": 10.7, "static_permittivity_tensor": [[10.5, 0, 0], [0, 10.5, 0], [0, 0, 14.9]], "electronic_permittivity_tensor": [[3.63, 0, 0], [0, 3.63, 0], [0, 0, 4.46]], "born_charges_e": [{"site": "La", "mean": 4.64, "tensor": [[4.31, 0, 0], [0, 4.31, 0], [0, 0, 5.29]]}, {"site": "V", "mean": 3.82, "tensor": [[3.31, 0, 0], [0, 3.31, 0], [0, 0, 4.84]]}, {"site": "O", "mean": -2.12, "tensor": [[-0.74, 0, 0], [0, -3.07, -1.16], [0, -1.22, -2.53]]}], "infrared_active_frequencies_cm-1": [157, 214, 249, 303, 437, 773, 796], "permittivity_that_each_adds": [3.17, 2.93, 0.5, 0.01, 0.03, 0.88, 0.53], "other_optical_frequencies_cm-1": [84, 112, 121, 149, 154, 222, 228, 267, 330, 368, 375, 446, 462, 794, 807, 875, 883], "highest_polar_longitudinal_frequency_cm-1": 942}, "measured": ["Measured on LaVO4 (monazite, P21/c): highest zone-centre phonon 881 cm⁻¹ (infrared).", "Measured on LaVO4 (P21/c): highest zone-centre phonon 882 cm⁻¹ (single crystal, polarized Raman)."], "structure": {"origin_choice": 2, "cell": {"a": 7.468, "c": 6.542}, "sites": [["La", "4a", 0, 0.75, 0.125], ["V", "4b", 0, 0.25, 0.375], ["O", "16h", 0, 0.0731, 0.2087]], "relaxed_in": "r²SCAN", "starting_structure": "a calculated one from the Materials Project"}, "ground_state": {"method": "r²SCAN", "program": "dft", "energy_above_hull_meV_per_atom": 0, "magnetic_order": "none"}, "notes_on_the_results": {"notes": ["Of the 8.05 that the ions add to the mean permittivity, 3.17 comes from the vibration at 157 cm⁻¹ (kinetic energy 39% La, 35% O and 26% V), 2.93 from that at 214 cm⁻¹ (46% O, 43% La and 11% V) and 0.88 from that at 773 cm⁻¹ (65% O and 35% V). The polar vibrations' mean frequency, weighted by what each adds and taken over inverse squares, is 199 cm⁻¹.", "The lowest optical vibration's kinetic energy is 100% O, and the highest one's 100% O.", "The structure's symmetry forbids piezoelectricity."]}, "run_times": {"this_property": ["r²SCAN DFPT Γ-point phonons, permittivity and Born charges with their ground state (12 atoms, 45 k-points): 58 s on 16 vCPUs (AMD EPYC)."]}}